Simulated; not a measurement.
{"formula": "PdPt5Sn2", "space_group": "Pbam", "property": "electric field gradients and quadrupole couplings", "method": {"name": "r²SCAN", "program": "our DFT code", "known_error": "These runs use's own PAW data, which differ from the ground state's."}, "notes": ["The gradients are for atoms at rest. Vzz is the tensor's principal value of largest size. A coupling is the size of eQVzz/h, for the isotope's tabulated quadrupole moment Q (Stone, IAEA, INDC(NDS)-0833, 2021). A site's number counts its element's sites in the structure's order.", "Spin–orbit coupling is left out, which can move the gradients at and beside Pt and Sn. In our tests it moved some heavy elements' by next to nothing, and Bi's in Bi₂Se₃ by over half."], "caution": "Some of these results are doubtful; see the notes after them.", "structure": {"cell": {"a": 5.688, "b": 11.374, "c": 4.017}, "sites": [["Pd", "2a", 0, 0, 0], ["Pt", "2c", 0, 0.5, 0], ["Pt", "4g", 0.0029, 0.2505, 0], ["Pt", "4h", 0.2477, 0.625, 0.5], ["Sn", "4h", 0.2462, 0.8759, 0.5]], "relaxed_in": "r²SCAN", "starting_structure": "a calculated one from the Alexandria database"}, "values": {"sites": {"Pd": {"Vzz_1e21_V_per_m2": -8.17, "asymmetry": 0.09, "isotope": "105Pd", "quadrupole_coupling_size_MHz": 130, "highest_NQR_line_MHz": 39.1}, "Pt1": {"Vzz_1e21_V_per_m2": -18.0, "asymmetry": 0.03, "Vzz_axis": "at 44° to its shortest bond (to Pt)"}, "Pt2": {"Vzz_1e21_V_per_m2": -17.9, "asymmetry": 0.01, "Vzz_axis": "at 45° to its shortest bond (to Pt)"}, "Pt3": {"Vzz_1e21_V_per_m2": -18.3, "asymmetry": 0.05, "Vzz_axis": "along c"}, "Sn": {"Vzz_1e21_V_per_m2": null}}}, "ground_state": {"method": "r²SCAN", "program": "our DFT code", "energy_above_hull_meV_per_atom": 0, "magnetic_order": "none"}, "notes_on_the_results": {"notes": ["In 10²¹ V/m², Vzz comes out as +0.08 (asymmetry 0.89) at Sn. That isn't given as a value, since it changes much with the k-points.", "By Löwdin's projections in our DFT code, Pt1's d orbitals hold 9.08 electrons, and dxy + dx²−y² − (dxz + dyz)/2 − dz² is −0.01, with z along the axis of Vzz; Pt2's d orbitals hold 9.07 electrons, and dxy + dx²−y² − (dxz + dyz)/2 − dz² is 0.00, with z along the axis of Vzz; Pt3's d orbitals hold 9.08 electrons, and dxy + dx²−y² − (dxz + dyz)/2 − dz² is −0.01, with z along the axis of Vzz. These counts move charge from anions to cations, so they compare only between sites with like neighbours, and to about 0.03 electron. A positive imbalance makes Vzz more positive, but uneven p orbitals, which aren't counted, often outweigh it.", "The gradient at Pd, Pt1, Pt2 and Pt3 is what is left of large parts that cancel. In our repeats of gradients over 0.3 × 10²¹ V/m² that passed our other checks, our DFT code's and VASP's sizes differed by over a quarter at 3 of 36 sites of Pd.", "At Pd, a coarser mesh of k-points may change the gradient by up to a quarter, or by 0.04 × 10²¹ V/m² where it is small.", "We haven't compared a gradient at Pt1, Pt2 and Pt3 with measurement, so the known error doesn't cover it.", "Where the asymmetry is near 1, Vzz's sign and axis say little."]}, "run_times": {"this_property": ["Our DFT code, r²SCAN single point with electric field gradients (16 atoms, 704 k-points): 5.1 min on 4 vCPUs (Intel Xeon).", "Our DFT code, r²SCAN single point with electric field gradients on a coarser k-mesh as a check (16 atoms, 324 k-points): 83 s on 4 vCPUs (Intel Xeon).", "Our DFT code, r²SCAN single point (16 atoms, 324 k-points): 22 s on 16 vCPUs (AMD EPYC).", "Together these used 32 vCPU-minutes."]}}